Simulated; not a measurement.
{"formula": "Li2CeCoH8", "space_group": "P-3m1", "property": "Bader charges", "method": {"name": "r²SCAN, with Bader's analysis of the density", "program": "our DFT code", "known_error": "In our tests on over 100 crystals, our DFT code's and VASP's mean charges of an element differed by 0.01 e in the median, and by about 0.3 e at most, in perchlorates, where our DFT code's match a calculation with all the electrons."}, "notes": ["Sites are numbered by element in the order of the structure's list, and are given only where an element's atoms differ by 0.05 e or more.", "A Bader charge is not an oxidation state: in a salt it's usually smaller, and in an alloy it also counts how the atoms share the space.", "Our own script averages the atoms' charges, and gives any maximum of the density on a bond between two like atoms of a non-metal or metalloid to those atoms.", "The remaining notes are on the crystal's structure and ground state.", "r²SCAN leaves the 4f electron of trivalent Ce at the Fermi level, which can make an insulator a metal. A partly filled 4f shell has several states in r²SCAN, and a calculation can end in one that is up to 0.1 eV per atom above the lowest.", "Beside the open 4f shell of trivalent Ce, Eu or Yb, the gap in r²SCAN usually opens at the 4f levels, and was 4 to 8 times too narrow in our tests on five oxides.", "r²SCAN can choose the wrong magnetic order, or give one to a crystal that really has none."], "caution": "The crystal's structure or ground state is in some doubt; see the notes after the results.", "structure": {"cell": {"a": 4.374, "c": 6.072}, "sites": [["Li", "2d", "1/3", "2/3", 0.3943], ["Ce", "1a", 0, 0, 0], ["Co", "1b", 0, 0, 0.5], ["H", "2d", "1/3", "2/3", 0.0621], ["H", "6i", 0.1613, 0.8387, 0.648]], "relaxed_in": "r²SCAN", "starting_structure": "a calculated one from the Alexandria database"}, "values": {"mean_charges_e": {"Li": 0.88, "Ce": 1.92, "Co": 0.26, "H": -0.49}, "charges_of_unlike_sites_e": {"H1": -0.67, "H2": -0.43}, "mean_basin_volumes_Å3": {"Li": 3.2, "Ce": 19.9, "Co": 10.9, "H": 7.9}}, "ground_state": {"method": "r²SCAN", "program": "our DFT code", "energy_above_hull_meV_per_atom": 0, "magnetic_order": "ferromagnetic", "kind_of_order_is_decided_in_this_method": false}, "notes_on_the_results": {"notes": ["The remaining notes are on the crystal's structure and ground state.", "The magnetic order is undecided, since the lowest states are too close to rank with confidence.", "The magnetic order is in doubt, since the runs that ranked the orders may have filled the orbitals differently."]}, "run_times": {"this_property": ["Our DFT code, r²SCAN single point with Bader charges (12 atoms, 972 k-points, spin-polarised): 31 s on 16 vCPUs (Intel Xeon)."]}}